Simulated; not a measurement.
{"formula": "MgIn2VO6", "space_group": "P1", "property": "a calculation that gave no result", "of": {"calculation": "magnetocrystalline anisotropy", "settings": {"functional": "r2SCAN", "self-consistent": false}}, "method": {"name": "magnetocrystalline anisotropy, for the crystal as relaxed in r²SCAN+U (U = 1 eV on V)", "program": "dft"}, "notes": ["The remaining notes are on the crystal's structure and ground state.", "r²SCAN+U can choose the wrong magnetic order, or give one to a crystal that really has none.", "A U can give moments to a compound with one d electron that really has none, as it does the metal SrVO₃, and VO₂, whose ions really pair."], "caution": "The crystal's structure or ground state is in some doubt; see the notes after the results.", "structure": {"cell": {"a": 5.227, "b": 5.296, "c": 5.541, "alpha": 61.62, "beta": 89.63, "gamma": 60.68}, "sites": [["Mg", "1a", 0, 0, 0], ["In", "1a", 0.2897, 0.4306, 0.8494], ["In", "1a", 0.78, 0.4452, 0.3431], ["V", "1a", 0.4955, 0.0069, 0.4854], ["O", "1a", 0.1293, 0.5046, 0.1973], ["O", "1a", 0.2446, 0.9206, 0.6848], ["O", "1a", 0.3777, 0.9257, 0.1981], ["O", "1a", 0.6217, 0.1654, 0.6892], ["O", "1a", 0.7024, 0.1791, 0.2002], ["O", "1a", 0.8607, 0.5446, 0.6773]], "relaxed_in": "r²SCAN+U (U = 1 eV on V)", "starting_structure": "a calculated one from the Alexandria database"}, "ground_state": {"method": "r²SCAN+U", "program": "dft", "energy_above_hull_meV_per_atom": 65, "magnetic_order": "ferromagnetic", "kind_of_order_is_decided_in_this_method": false}, "notes_on_the_results": {"notes": ["The anisotropy is not settled, since second variation couldn't be solved, and self-consistent runs alone aren't made for an order of so low a symmetry. The finest k-mesh has 125 points, with a smearing of 0.05 eV.", "The remaining notes are on the crystal's structure and ground state.", "The magnetic order is undecided, since the lowest states are too close to rank with confidence.", "The gap depends on the order: in r²SCAN+U and on the same k-points, another state, with opposed spins and no net moment, has a gap that is 0.15 eV wider."]}, "run_times": {"this_calculation": ["r²SCAN single point with force-theorem magnetic anisotropy, stopped by an error (10 atoms, 100 k-points, spin-polarised): 42 s on 16 vCPUs (AMD EPYC).", "r²SCAN single point, 2 runs (10 atoms, spin-polarised): 43 s (100 k-points) and 51 s (5×5×5 k-mesh) on 4 vCPUs (AMD EPYC).", "pymatgen, Ewald sums of magnetic dipoles: 1 s on 4 vCPUs (AMD EPYC).", "Together these used 18 vCPU-minutes."]}}